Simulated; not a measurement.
{"material": "MoB on Si(001)", "family": "metallic compounds on silicon and germanium", "design": {"semiconductor": "Si", "face": "(001)", "contact": "MoB"}, "name": "MoB on Si(001)", "semiconductor": "Si", "semiconductor_face": "(001)", "contact": "MoB", "contact_structure": "relaxed from COD 9008953", "contact_space_group": "I4_1/amd", "spin": "none, so any magnetic order is left out", "terminating_element": null, "segregated_element": null, "method": "Periodic cells of alternating semiconductor and contact, each with two interfaces and its own orientation of the contact, which takes the strain. The learned potential PET-MAD chose each cell's endings and arrangement. Our DFT code then relaxed all but the semiconductor's middle in r²SCAN (PAW, 480 eV). A barrier joins r²SCAN's Fermi level to the bulk's HSE06 band edges through the electrostatic potential in that middle, with spin–orbit coupling in the valence edge. It and the interface energy are means of the cell's two interfaces. The interface energy is against the bulk semiconductor and the strained contact, whose strain energy is the learned potential's, at the chemical potentials given, which are in the middle of any range that is left free, and against the pure element for any added atoms. That with no reservoir has each cell at the potentials that favour it least, of those that the two crystals allow. A relaxation has settled once its forces are under 0.12 eV/Å and the next step promises under 0.03 eV, or once they are under 0.35 eV/Å and two steps have gained under 0.03 eV.", "check_against_measurements": {"summary": "This method failed its comparison with measurements on such contacts. Against published barriers of 12 compound contacts on Si and Ge, half of them sputtered nitrides and most with one reading, it was 0.30 eV off (root mean square). The difference between two contacts was 0.36 eV off, which is worse than the 0.26 eV of predicting none, and had the right sign in only 7 of 18 pairs that differ by 0.2 eV or more. Three of the nitrides, including the worst miss, had an amorphous layer at the interface, which the calculation lacks, but it fails without them too. SiGe and interface energies are unchecked. So these values are this method's, and aren't known to be a real contact's.", "properties": {}}, "notes": ["with one cell, the barrier is that of the arrangement found, and another search could give a different one", "every interface is clean and at 0 K; the search lets the outer 3 to 4 Å of each crystal mix, which for a reactive metal can take up most or all of the contact, as that may be only 11 Å thick", "the search is short and can miss the lowest arrangement, and the barriers have no image lowering or band bending", "the k-mesh is shifted to leave out the zone's centre, so states at a band's very edge aren't sampled; a negative barrier means that the Fermi level lies in the band, and its size is rough", "VASP supplied the band edges' small steps from the k-mesh to the true extrema, and the spin–orbit shift"], "electron_barrier_eV": 0.56, "hole_barrier_eV": 0.56, "hse06_band_gap_eV": 1.12, "interface_energy_J_per_m2": 1.71, "interface_energy_with_no_reservoir_J_per_m2": 1.71, "values_are": "means over the cells", "cells_without_a_result": 0, "barrier_standard_error_eV": 0.14, "barrier_standard_error_is": "from the 0.14 eV by which such a contact's cells usually scatter", "chemical_potentials_against_the_elements_eV": {"Si": 0.0, "Mo": -0.53, "B": -0.53}, "cells": [{"contact_face": "(001)", "contact_strains_percent": [-2.4, -2.4], "area_angstrom2": 74.0, "formula": "B64Mo64Si90", "electron_barrier_eV": 0.56, "hole_barrier_eV": 0.56, "interface_energy_J_per_m2": 1.71, "k_mesh": [4, 4, 1], "largest_force_eV_per_angstrom": 0.069, "relaxation_settled": true, "thickest_mixed_layer_angstrom": 0.0, "contact_atoms": 128, "contact_atoms_over_3.6_angstrom_from_the_semiconductors": 88, "structure_from_the_learned_potential": {"lattice_angstrom": [[3.846, 7.693, 0.0], [-7.693, 3.846, 0.0], [-1.936, 2.873, 40.969]], "species": ["Mo", "Mo", "Mo", "Mo", "Mo", "Mo", "Mo", "Mo", "B", "B", "B", "B", "B", "B", "B", "B", "B", "B", "B", "B", "B", "B", "B", "B", "Mo", "Mo", "Mo", "Mo", "Mo", "Mo", "Mo", "Mo", "Si", "Si", "Si", "Si", "Si", "Si", "Si", "Si", "Si", "Si", "Si", "Si", "Si", "Si", "Si", "Si", "Si", "Si", "Si", "Si", "Si", "Si", "Si", "Si", "Si", "Si", "Si", "Si", "Si", "Si", "Si", "Si", "Si", "Si", "Si", "Si", "Si", "Si", "Si", "Si", "Si", "Si", "Si", "Si", "Si", "Si", "Si", "Si", "Si", "Si", "Si", "Si", "Si", "Si", "Si", "Si", "Si", "Si", "Si", "Si", "Si", "Si", "Si", "Si", "Si", "Si", "Si", "Si", "Si", "Si", "Si", "Si", "Si", "Si", "Si", "Si", "Si", "Si", "Si", "Si", "Si", "Si", "Si", "Si", "Si", "Si", "Si", "Si", "Si", "Si", "Mo", "Mo", "Mo", "Mo", "Mo", "Mo", "Mo", "Mo", "B", "B", "B", "B", "B", "B", "B", "B", "B", "B", "B", "B", "B", "B", "B", "B", "Mo", "Mo", "Mo", "Mo", "Mo", "Mo", "Mo", "Mo", "Mo", "Mo", "Mo", "Mo", "Mo", "Mo", "Mo", "Mo", "B", "B", "B", "B", "B", "B", "B", "B", "B", "B", "B", "B", "B", "B", "B", "B", "Mo", "Mo", "Mo", "Mo", "Mo", "Mo", "Mo", "Mo", "Mo", "Mo", "Mo", "Mo", "Mo", "Mo", "Mo", "Mo", "B", "B", "B", "B", "B", "B", "B", "B", "B", "B", "B", "B", "B", "B", "B", "B", "Mo", "Mo", "Mo", "Mo", "Mo", "Mo", "Mo", "Mo"], "cartesian_positions_angstrom": [[-4.324, 4.424, -15.276], [-0.496, 2.495, -15.251], [-3.386, 11.13, -15.247], [-1.456, 5.381, -15.238], [-5.302, 7.307, -15.234], [0.464, 9.212, -15.236], [1.419, 6.321, -15.227], [-2.42, 8.255, -15.223], [-6.274, 5.391, -14.531], [-2.418, 3.454, -14.522], [-3.383, 6.351, -14.509], [-1.451, 10.165, -14.511], [2.394, 8.243, -14.509], [-0.497, 7.298, -14.481], [0.467, 4.407, -14.47], [-4.339, 9.202, -14.472], [-4.831, 5.883, -13.551], [-3.856, 2.96, -13.545], [-0.026, 1.044, -13.533], [-0.979, 3.933, -13.531], [0.963, 7.76, -13.52], [-1.948, 6.838, -13.506], [-2.868, 9.674, -13.499], [1.895, 4.87, -13.46], [-5.772, 3.957, -12.815], [-1.935, 2.014, -12.789], [-2.911, 4.914, -12.737], [0.906, 2.926, -12.709], [2.922, 6.792, -12.726], [-0.05, 5.864, -12.673], [-0.921, 8.72, -12.682], [-3.867, 7.779, -12.638], [-3.97, 3.2, -11.368], [1.047, 7.647, -11.321], [-0.976, 3.956, -11.299], [-4.899, 5.876, -11.216], [-2.072, 6.784, -11.201], [-7.203, 3.77, -10.861], [-4.05, 9.205, -10.46], [0.033, 2.049, -10.141], [0.095, 5.698, -10.058], [-0.113, 9.185, -9.927], [-2.168, 9.569, -8.896], [-1.913, 5.964, -8.911], [-5.644, 5.813, -8.904], [2.019, 5.652, -8.804], [-1.92, 1.934, -8.783], [-5.773, 3.851, -7.576], [-1.99, 3.938, -7.556], [1.981, 7.656, -7.481], [-1.964, 7.742, -7.421], [-5.726, 7.638, -7.432], [0.02, 7.7, -6.131], [-3.875, 3.851, -6.15], [-3.846, 7.682, -6.062], [-7.652, 3.85, -6.128], [-0.032, 3.847, -6.158], [0.0, 9.616, -4.76], [-3.846, 5.77, -4.76], [-3.846, 9.616, -4.76], [0.0, 1.923, -4.76], [0.0, 5.77, -4.76], [1.923, 5.77, -3.4], [-1.923, 1.923, -3.4], [-1.923, 5.77, -3.4], [-1.923, 9.616, -3.4], [-5.77, 5.77, -3.4], [1.923, 7.693, -2.04], [-1.923, 3.846, -2.04], [-1.923, 7.693, -2.04], [-5.77, 3.846, -2.04], [-5.77, 7.693, -2.04], [-3.846, 7.693, -0.68], [-7.693, 3.846, -0.68], [0.0, 3.846, -0.68], [0.0, 7.693, -0.68], [-3.846, 3.846, -0.68], [-3.846, 9.616, 0.68], [0.0, 1.923, 0.68], [0.0, 5.77, 0.68], [0.0, 9.616, 0.68], [-3.846, 5.77, 0.68], [-1.923, 5.77, 2.04], [-1.923, 9.616, 2.04], [-5.77, 5.77, 2.04], [1.923, 5.77, 2.04], [-1.923, 1.923, 2.04], [-1.923, 7.693, 3.4], [-5.77, 3.846, 3.4], [-5.77, 7.693, 3.4], [1.923, 7.693, 3.4], [-1.923, 3.846, 3.4], [0.0, 3.846, 4.76], [0.0, 7.693, 4.76], [-3.846, 3.846, 4.76], [-3.846, 7.693, 4.76], [-3.846, 11.539, 4.76], [-0.035, 5.769, 6.157], [0.019, 9.621, 6.128], [-3.874, 5.774, 6.151], [-3.85, 9.604, 6.063], [0.034, 1.926, 6.129], [1.961, 5.709, 7.432], [-1.962, 9.654, 7.418], [-1.873, 1.878, 7.482], [-1.989, 5.855, 7.554], [-5.777, 5.764, 7.574], [-1.924, 3.851, 8.778], [2.013, 7.568, 8.805], [-5.653, 7.727, 8.901], [-1.915, 7.879, 8.913], [-6.011, 3.785, 8.887], [-3.958, 3.424, 9.932], [0.091, 7.619, 10.064], [0.025, 3.979, 10.136], [3.652, 7.283, 10.443], [0.452, 1.85, 10.873], [-2.104, 8.701, 11.195], [-4.904, 7.793, 11.211], [-0.979, 5.869, 11.312], [-2.826, 1.871, 11.323], [-3.995, 5.134, 11.37], [-3.884, 9.706, 12.636], [-4.796, 2.948, 12.683], [-0.068, 7.779, 12.68], [0.911, 4.834, 12.719], [-0.955, 1.017, 12.734], [-2.913, 6.831, 12.745], [-1.954, 3.925, 12.792], [-5.792, 5.884, 12.827], [1.875, 6.79, 13.458], [-6.739, 3.912, 13.498], [-1.962, 8.75, 13.509], [-2.906, 1.985, 13.525], [-0.989, 5.848, 13.538], [-0.045, 2.957, 13.547], [-3.876, 4.885, 13.545], [-4.832, 7.792, 13.554], [-2.438, 10.177, 14.456], [2.377, 5.377, 14.471], [1.411, 8.234, 14.496], [-3.398, 3.435, 14.496], [-0.509, 4.401, 14.513], [-1.471, 7.299, 14.52], [0.443, 1.508, 14.528], [-4.342, 6.343, 14.571], [3.338, 7.274, 15.226], [0.452, 6.327, 15.223], [-0.514, 9.219, 15.228], [-5.312, 4.389, 15.243], [-2.428, 5.364, 15.25], [-1.479, 2.472, 15.254], [-3.388, 8.268, 15.252], [1.412, 3.463, 15.262], [-3.395, 3.443, 17.081], [1.413, 8.248, 17.076], [0.452, 1.518, 17.075], [-2.432, 10.176, 17.081], [-1.468, 7.291, 17.077], [-0.51, 4.405, 17.082], [2.375, 5.37, 17.082], [-4.356, 6.329, 17.081], [-0.509, 9.21, 17.808], [0.451, 6.327, 17.81], [3.336, 7.289, 17.811], [-3.395, 8.25, 17.809], [-2.434, 5.366, 17.812], [-1.471, 2.477, 17.81], [1.412, 3.442, 17.814], [-5.318, 4.403, 17.811], [-2.914, 1.998, 18.839], [1.893, 6.808, 18.841], [-6.761, 3.924, 18.841], [-1.952, 8.731, 18.839], [-0.991, 5.847, 18.841], [-0.03, 2.96, 18.84], [-4.838, 7.77, 18.842], [-3.876, 4.885, 18.842], [-4.837, 2.962, 19.569], [-0.028, 7.77, 19.57], [-0.99, 1.039, 19.569], [-3.874, 9.694, 19.57], [-2.912, 6.81, 19.57], [-1.952, 3.923, 19.569], [0.933, 4.886, 19.57], [-5.799, 5.847, 19.57], [-2.913, 1.998, 21.402], [1.895, 6.807, 21.401], [-6.759, 3.922, 21.402], [-1.951, 8.73, 21.402], [-0.99, 5.846, 21.402], [-0.028, 2.96, 21.402], [-4.836, 7.769, 21.401], [-3.875, 4.883, 21.401], [-4.837, 2.958, 22.134], [-0.029, 7.767, 22.133], [-0.991, 1.035, 22.133], [-3.875, 9.691, 22.133], [-2.913, 6.805, 22.131], [-1.953, 3.92, 22.132], [0.932, 4.882, 22.132], [-5.799, 5.843, 22.131], [-0.509, 9.208, 23.167], [0.452, 6.324, 23.164], [3.338, 7.286, 23.164], [-3.393, 8.247, 23.164], [-2.432, 5.361, 23.16], [-1.471, 2.477, 23.161], [1.415, 3.439, 23.162], [-5.318, 4.399, 23.163], [-3.393, 3.436, 23.892], [1.415, 8.246, 23.892], [0.454, 1.515, 23.893], [-2.431, 10.168, 23.893], [-1.47, 7.287, 23.892], [-0.509, 4.401, 23.892], [2.378, 5.364, 23.889], [-4.353, 6.324, 23.89]]}, "structure_relaxed_in_r2scan": {"lattice_angstrom": [[3.846, 7.693, 0.0], [-7.693, 3.846, 0.0], [-1.954, 2.877, 41.02]], "species": ["Mo", "Mo", "Mo", "Mo", "Mo", "Mo", "Mo", "Mo", "B", "B", "B", "B", "B", "B", "B", "B", "B", "B", "B", "B", "B", "B", "B", "B", "Mo", "Mo", "Mo", "Mo", "Mo", "Mo", "Mo", "Mo", "Si", "Si", "Si", "Si", "Si", "Si", "Si", "Si", "Si", "Si", "Si", "Si", "Si", "Si", "Si", "Si", "Si", "Si", "Si", "Si", "Si", "Si", "Si", "Si", "Si", "Si", "Si", "Si", "Si", "Si", "Si", "Si", "Si", "Si", "Si", "Si", "Si", "Si", "Si", "Si", "Si", "Si", "Si", "Si", "Si", "Si", "Si", "Si", "Si", "Si", "Si", "Si", "Si", "Si", "Si", "Si", "Si", "Si", "Si", "Si", "Si", "Si", "Si", "Si", "Si", "Si", "Si", "Si", "Si", "Si", "Si", "Si", "Si", "Si", "Si", "Si", "Si", "Si", "Si", "Si", "Si", "Si", "Si", "Si", "Si", "Si", "Si", "Si", "Si", "Si", "Mo", "Mo", "Mo", "Mo", "Mo", "Mo", "Mo", "Mo", "B", "B", "B", "B", "B", "B", "B", "B", "B", "B", "B", "B", "B", "B", "B", "B", "Mo", "Mo", "Mo", "Mo", "Mo", "Mo", "Mo", "Mo", "Mo", "Mo", "Mo", "Mo", "Mo", "Mo", "Mo", "Mo", "B", "B", "B", "B", "B", "B", "B", "B", "B", "B", "B", "B", "B", "B", "B", "B", "Mo", "Mo", "Mo", "Mo", "Mo", "Mo", "Mo", "Mo", "Mo", "Mo", "Mo", "Mo", "Mo", "Mo", "Mo", "Mo", "B", "B", "B", "B", "B", "B", "B", "B", "B", "B", "B", "B", "B", "B", "B", "B", "Mo", "Mo", "Mo", "Mo", "Mo", "Mo", "Mo", "Mo"], "cartesian_positions_angstrom": [[-4.319, 4.418, -15.332], [-0.494, 2.504, -15.313], [-3.368, 11.136, -15.3], [-1.442, 5.388, -15.293], [-5.288, 7.312, -15.274], [0.475, 9.223, -15.299], [1.432, 6.33, -15.275], [-2.408, 8.263, -15.275], [-6.266, 5.397, -14.571], [-2.407, 3.464, -14.563], [-3.368, 6.341, -14.551], [-1.442, 10.168, -14.544], [2.401, 8.261, -14.565], [-0.49, 7.313, -14.512], [0.476, 4.423, -14.509], [-4.33, 9.206, -14.499], [-4.81, 5.877, -13.583], [-3.845, 2.96, -13.57], [-0.022, 1.057, -13.578], [-0.963, 3.936, -13.557], [0.963, 7.777, -13.557], [-1.939, 6.836, -13.545], [-2.874, 9.679, -13.529], [1.902, 4.879, -13.494], [-5.779, 3.958, -12.864], [-1.924, 2.017, -12.84], [-2.892, 4.914, -12.763], [0.936, 2.929, -12.79], [2.913, 6.805, -12.787], [-0.041, 5.875, -12.711], [-0.944, 8.733, -12.738], [-3.86, 7.78, -12.684], [-3.972, 3.245, -11.362], [1.048, 7.698, -11.328], [-0.943, 3.956, -11.271], [-4.897, 5.886, -11.22], [-2.087, 6.806, -11.183], [-7.192, 3.824, -10.881], [-4.005, 9.243, -10.459], [-0.042, 2.062, -10.088], [0.094, 5.742, -10.052], [-0.1, 9.232, -9.917], [-2.155, 9.572, -8.864], [-1.946, 5.914, -8.903], [-5.669, 5.815, -8.908], [2.034, 5.669, -8.812], [-1.95, 1.931, -8.709], [-5.779, 3.859, -7.561], [-1.979, 3.941, -7.506], [1.967, 7.64, -7.457], [-1.974, 7.713, -7.431], [-5.724, 7.646, -7.442], [0.001, 7.695, -6.127], [-3.878, 3.848, -6.134], [-3.85, 7.683, -6.064], [-7.66, 3.851, -6.116], [-0.019, 3.847, -6.149], [0.0, 9.616, -4.76], [-3.846, 5.77, -4.76], [-3.846, 9.616, -4.76], [0.0, 1.923, -4.76], [0.0, 5.77, -4.76], [1.923, 5.77, -3.4], [-1.923, 1.923, -3.4], [-1.923, 5.77, -3.4], [-1.923, 9.616, -3.4], [-5.77, 5.77, -3.4], [1.923, 7.693, -2.04], [-1.923, 3.846, -2.04], [-1.923, 7.693, -2.04], [-5.77, 3.846, -2.04], [-5.77, 7.693, -2.04], [-3.846, 7.693, -0.68], [-7.693, 3.846, -0.68], [0.0, 3.846, -0.68], [0.0, 7.693, -0.68], [-3.846, 3.846, -0.68], [-3.846, 9.616, 0.68], [0.0, 1.923, 0.68], [0.0, 5.77, 0.68], [0.0, 9.616, 0.68], [-3.846, 5.77, 0.68], [-1.923, 5.77, 2.04], [-1.923, 9.616, 2.04], [-5.77, 5.77, 2.04], [1.923, 5.77, 2.04], [-1.923, 1.923, 2.04], [-1.923, 7.693, 3.4], [-5.77, 3.846, 3.4], [-5.77, 7.693, 3.4], [1.923, 7.693, 3.4], [-1.923, 3.846, 3.4], [0.0, 3.846, 4.76], [0.0, 7.693, 4.76], [-3.846, 3.846, 4.76], [-3.846, 7.693, 4.76], [-3.846, 11.539, 4.76], [-0.009, 5.773, 6.145], [0.02, 9.617, 6.12], [-3.868, 5.768, 6.132], [-3.841, 9.605, 6.058], [0.041, 1.925, 6.121], [1.981, 5.721, 7.436], [-1.95, 9.622, 7.407], [-1.869, 1.873, 7.468], [-1.967, 5.872, 7.502], [-5.764, 5.763, 7.558], [-1.895, 3.876, 8.707], [2.036, 7.583, 8.815], [-5.632, 7.725, 8.887], [-1.933, 7.841, 8.903], [-5.983, 3.765, 8.839], [-3.91, 3.464, 9.855], [0.09, 7.624, 10.059], [0.025, 4.008, 10.094], [3.714, 7.306, 10.427], [0.452, 1.894, 10.87], [-2.123, 8.717, 11.184], [-4.917, 7.793, 11.212], [-0.981, 5.853, 11.29], [-2.842, 1.932, 11.295], [-3.972, 5.107, 11.389], [-3.889, 9.712, 12.684], [-4.823, 2.958, 12.755], [-0.078, 7.796, 12.701], [0.91, 4.815, 12.77], [-0.982, 1.05, 12.766], [-2.929, 6.846, 12.763], [-1.966, 3.929, 12.848], [-5.801, 5.884, 12.857], [1.867, 6.799, 13.471], [-6.759, 3.926, 13.518], [-1.97, 8.754, 13.545], [-2.914, 1.997, 13.554], [-0.996, 5.853, 13.549], [-0.056, 2.959, 13.571], [-3.882, 4.892, 13.584], [-4.835, 7.802, 13.574], [-2.444, 10.187, 14.495], [2.364, 5.384, 14.494], [1.402, 8.243, 14.505], [-3.406, 3.446, 14.55], [-0.522, 4.406, 14.557], [-1.478, 7.301, 14.539], [0.435, 1.519, 14.541], [-4.351, 6.347, 14.598], [3.325, 7.284, 15.249], [0.44, 6.341, 15.268], [-0.519, 9.222, 15.278], [-5.324, 4.4, 15.296], [-2.438, 5.38, 15.313], [-1.49, 2.481, 15.304], [-3.395, 8.265, 15.291], [1.404, 3.464, 15.3], [-3.4, 3.45, 17.106], [1.4, 8.256, 17.097], [0.44, 1.525, 17.097], [-2.442, 10.181, 17.102], [-1.47, 7.295, 17.101], [-0.519, 4.408, 17.108], [2.364, 5.371, 17.104], [-4.366, 6.333, 17.106], [-0.518, 9.219, 17.828], [0.445, 6.333, 17.828], [3.327, 7.295, 17.826], [-3.401, 8.255, 17.83], [-2.44, 5.376, 17.836], [-1.48, 2.487, 17.832], [1.407, 3.447, 17.832], [-5.327, 4.409, 17.833], [-2.922, 2.002, 18.86], [1.885, 6.815, 18.859], [-6.768, 3.929, 18.857], [-1.958, 8.736, 18.858], [-0.998, 5.855, 18.862], [-0.035, 2.966, 18.859], [-4.845, 7.777, 18.857], [-3.883, 4.891, 18.86], [-4.843, 2.962, 19.598], [-0.036, 7.775, 19.598], [-0.998, 1.045, 19.6], [-3.88, 9.7, 19.599], [-2.923, 6.815, 19.601], [-1.958, 3.93, 19.601], [0.925, 4.893, 19.6], [-5.806, 5.851, 19.598], [-2.924, 2.006, 21.41], [1.888, 6.811, 21.411], [-6.768, 3.928, 21.412], [-1.958, 8.738, 21.412], [-0.995, 5.852, 21.408], [-0.033, 2.966, 21.408], [-4.843, 7.778, 21.411], [-3.883, 4.887, 21.408], [-4.845, 2.966, 22.153], [-0.033, 7.774, 22.154], [-0.997, 1.04, 22.15], [-3.881, 9.699, 22.155], [-2.918, 6.815, 22.146], [-1.958, 3.926, 22.149], [0.927, 4.895, 22.151], [-5.806, 5.851, 22.144], [-0.515, 9.217, 23.184], [0.444, 6.333, 23.184], [3.331, 7.294, 23.183], [-3.401, 8.256, 23.183], [-2.438, 5.368, 23.173], [-1.476, 2.484, 23.176], [1.408, 3.45, 23.172], [-5.323, 4.408, 23.178], [-3.396, 3.446, 23.904], [1.408, 8.26, 23.909], [0.445, 1.528, 23.91], [-2.433, 10.176, 23.911], [-1.481, 7.297, 23.91], [-0.518, 4.401, 23.903], [2.369, 5.374, 23.91], [-4.363, 6.336, 23.904]]}}], "run_times": ["structure search with the learned potential PET-MAD (218 atoms): 1,007 s on 16 vCPUs (Intel Xeon).", "r²SCAN relaxation in our DFT code (218 atoms): 237 s on 16 vCPUs (AMD EPYC).", "r²SCAN single point in our DFT code (218 atoms): 1,791 s on 16 vCPUs (AMD EPYC)."]}